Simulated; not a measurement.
{"formula": "C9H15ClN2O3", "space_group": "P2_1", "property": "effective masses", "method": {"name": "r²SCAN+rVV10 without spin–orbit coupling or phonons, as the bare bands' conductivity masses, averaged over each edge's carriers at 300 K", "program": "The DFT code and BoltzTraP2 26.3.1"}, "notes": ["A carrier's mass is the harmonic mean over directions.", "The distance to the next band is the least at one k-point, among the states within 0.1 eV of the edge.", "Values are capped at 50 mₑ. A heavier mass is only rough, and the interpolation's noise can make it far too light.", "Coordinates of k are in the reciprocal axes of the conventional cell.", "The remaining notes are on the crystal's structure and ground state.", "In a crystal of molecules, the gap in r²SCAN+rVV10 was typically 35 to 45% narrower than by G₀W₀ in our tests."], "values": {"electron_mass_mₑ": 3.7, "electron_masses_by_direction_mₑ": {"along b": 1.5, "along a": 8.1, "normal to the ab plane": "over 50"}, "electron_density_of_states_mass_mₑ": 4.1, "effective_density_of_conduction_states_at_300_K_per_cm3": 2.1e+20, "conduction_bottom_at": "zone-boundary point k = (0.5, 0, −0.5)", "distance_to_the_next_conduction_band_eV": 0.4, "hole_mass_mₑ": 4.8, "hole_masses_by_direction_mₑ": {"along a": 2.7, "along b": 4.0, "normal to the ab plane": "over 50"}, "hole_density_of_states_mass_mₑ": 4.4, "effective_density_of_valence_states_at_300_K_per_cm3": 2.3e+20, "valence_top_at": "zone-boundary point k = (0.5, 0, −0.5)", "distance_to_the_next_valence_band_eV": 0.26}, "structure": {"cell": {"a": 7.298, "b": 5.874, "c": 13.477, "beta": 105.06}, "sites": [["C", "2a", 0.0108, 0, 0.2288], ["C", "2a", 0.108, 0.5873, 0.7002], ["C", "2a", 0.1095, 0.4461, 0.8772], ["C", "2a", 0.1304, 0.6052, 0.9563], ["C", "2a", 0.2059, 0.2391, 0.8989], ["C", "2a", 0.2265, 0.3949, 0.6717], ["C", "2a", 0.2448, 0.5607, 0.054], ["C", "2a", 0.321, 0.1922, 0.996], ["C", "2a", 0.3409, 0.3542, 0.0735], ["H", "2a", 0.0622, 0.7392, 0.5567], ["H", "2a", 0.0892, 0.8495, 0.2649], ["H", "2a", 0.0555, 0.7665, 0.942], ["H", "2a", 0.1027, 0.0408, 0.4385], ["H", "2a", 0.1102, 0.2943, 0.3839], ["H", "2a", 0.1142, 0.1321, 0.2245], ["H", "2a", 0.1978, 0.7291, 0.7361], ["H", "2a", 0.1901, 0.1114, 0.8389], ["H", "2a", 0.2599, 0.6858, 0.1148], ["H", "2a", 0.2949, 0.7218, 0.4626], ["H", "2a", 0.3768, 0.8892, 0.5534], ["H", "2a", 0.3954, 0.0314, 0.0128], ["H", "2a", 0.4247, 0.396, 0.2212], ["H", "2a", 0.4707, 0.532, 0.763], ["H", "2a", 0.4958, 0.2798, 0.6966], ["O", "2a", 0.1464, 0.2439, 0.6127], ["O", "2a", 0.2586, 0.8316, 0.5086], ["O", "2a", 0.4593, 0.3052, 0.1674], ["N", "2a", 0.0189, 0.1712, 0.3977], ["N", "2a", 0.4124, 0.403, 0.7149], ["Cl", "2a", 0.3413, 0.4893, 0.3506]], "relaxed_in": "r²SCAN+rVV10", "starting_structure": "a measured one from the Crystallography Open Database"}, "ground_state": {"method": "r²SCAN+rVV10", "program": "dft", "energy_above_hull_meV_per_atom": 122, "magnetic_order": "none"}, "notes_on_the_results": {"notes": ["Electrons, whose edge lies at the zone-boundary point k = (0.5, 0, −0.5): 1.46 mₑ along b, 8.14 along a and 84 normal to the ab plane, with a harmonic mean of 3.66. Their density-of-states mass, with all bands and valleys, is 4.11 mₑ. At the edge's own wavevector, the next band lies 0.73 eV higher. Among the states within 0.1 eV of the edge, that vertical distance falls to about 0.40 eV.", "Holes, whose edge lies at the zone-boundary point k = (0.5, 0, −0.5): 2.66 mₑ along a, 3.97 along b and 390 normal to the ab plane, with a harmonic mean of 4.76. Their density-of-states mass, with all bands and valleys, is 4.38 mₑ. At the edge's own wavevector, the next band lies 0.44 eV lower. Among the states within 0.1 eV of the edge, that vertical distance falls to about 0.26 eV."], "on_the_method": {"known_error": "We have no test on crystals of molecules or on bands as narrow as its electrons' and holes', whose masses depend strongly on the functional, and whose real carriers often hop as small polarons."}}, "run_times": {"this_property": ["r²SCAN+rVV10 single point with band energies, 5 runs (60 atoms, 18 k-points): from 7 s (bands at 5 k-points) to 2.4 min (bands at 320 k-points) on 16 vCPUs, summing to 6.3 min.", "BoltzTraP2, band interpolation and Boltzmann transport (60 atoms, 4 bands, 191 irreducible k-points): 2 s on 4 vCPUs (AMD EPYC).", "Together these used 1.7 vCPU-hours."]}}